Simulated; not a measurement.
{"formula": "AgVO3", "space_group": "Cmcm", "property": "Bader charges", "method": {"name": "r²SCAN, with Bader's analysis of the density", "program": "our DFT code", "known_error": "In our tests on over 100 crystals, our DFT code's and VASP's mean charges of an element differed by 0.01 e in the median, and by about 0.3 e at most, in perchlorates, where our DFT code's match a calculation with all the electrons."}, "notes": ["Sites are numbered by element in the order of the structure's list, and are given only where an element's atoms differ by 0.05 e or more.", "A Bader charge is not an oxidation state: in a salt it's usually smaller, and in an alloy it also counts how the atoms share the space.", "Our own script averages the atoms' charges, and gives any maximum of the density on a bond between two like atoms of a non-metal or metalloid to those atoms.", "The remaining notes are on the crystal's structure and ground state.", "r²SCAN puts Cu's and Ag's filled d levels too high, so such a compound's gap is typically 0.8 to 1.5 eV too narrow, and can close."], "values": {"mean_charges_e": {"Ag": 0.8, "V": 2.28, "O": -1.03}, "charges_of_unlike_sites_e": {"O1": -0.89, "O2": -1.09}, "mean_basin_volumes_Å3": {"Ag": 22.5, "V": 7.1, "O": 15.9}}, "structure": {"cell": {"a": 5.675, "b": 11.336, "c": 5.159}, "sites": [["Ag", "4c", 0, 0.1128, 0.25], ["V", "4c", 0, 0.4477, 0.25], ["O", "4c", 0, 0.3049, 0.25], ["O", "8e", 0.2879, 0, 0]], "relaxed_in": "r²SCAN", "starting_structure": "a calculated one from the Open Quantum Materials Database"}, "ground_state": {"method": "r²SCAN", "program": "our DFT code", "energy_above_hull_meV_per_atom": 61, "magnetic_order": "none"}, "notes_on_the_results": {"notes": ["The basins leave out 7% of the cell, where the density is under 0.001 electrons per bohr³.", "The remaining notes are on the crystal's structure and ground state.", "The crystal's relaxation began in space group Cmc2_1 with 10 atoms in the primitive cell, and ended within 0.03 Å of the higher symmetry of space group Cmcm.", "The crystal lies 61 meV per atom above another structure of this formula, one from the Materials Project in space group Cm."]}, "run_times": {"this_property": ["Our DFT code, r²SCAN single point with Bader charges (10 atoms, 240 k-points): 36 s on 4 vCPUs (Intel Xeon)."]}}